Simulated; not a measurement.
{"formula": "CaMn4Se8", "space_group": "R-3m", "property": "magnetic ground state among collinear orders", "method": {"name": "r²SCAN", "program": "dft", "known_error": "On metals of V to Ni other than oxides and halides in our tests, it told rightly whether a magnet has a net moment or is an antiferromagnet in 82 of 96, made strong magnets' net moments 14% too large on average, and gave moments to 13 of 22 that have no magnetic order. Its competing phases and elements may have used any of our builds. Put on one zero, their energies agreed within 0.13 meV per atom in nine of ten, but about one magnetic run in fifty ended in another state."}, "notes": ["The moments are spins alone, and a site's is that within a sphere whose radius is about 0.4 of its atom's shortest bond.", "A label such as Mn1 counts that element's sites, in the structure's order.", "The polarisation is averaged over about 0.1 eV.", "Without a U, r²SCAN can turn an insulating sulfide or selenide with moments into a metal, as r²SCAN did GaV₄S₈ in our tests, though most such metals had no gap in HSE06 either.", "r²SCAN can give a metal moments that are too large, or that the real one lacks, and can choose the wrong order."], "caution": "Some of these results are doubtful; see the notes after them.", "values": {"magnetic_order": "ferromagnetic", "kind_of_order_is_decided_in_this_method": false, "net_moment_μB_per_formula_unit": 14.0, "magnetisation_T": 0.5, "site_moments_μB": {"Ca": 0.05, "Mn1": 4.15, "Mn2": 3.47, "Se1": -0.19, "Se2": -0.11}, "spin_polarisation_at_fermi_level_percent": 100, "whole_band_gap_of_the_insulating_spin_eV": 1.03, "list_of_orders": [{"order": "parallel spins", "energy_meV_per_magnetic_atom": 0}, {"order": "spins opposed in all of the Mn1–Mn2 pairs at 3.67 Å and all at 7.27 Å", "energy_meV_per_magnetic_atom": 0.4}, {"order": "spins opposed in all of the Mn1–Mn2 pairs at 3.67 Å and none at 7.27 Å", "energy_meV_per_magnetic_atom": 8.0}, {"order": "spins opposed in none of the Mn1–Mn2 pairs at 3.67 Å and all at 7.27 Å", "energy_meV_per_magnetic_atom": 10.2}]}, "structure": {"cell": {"a": 7.333, "c": 20.862}, "sites": [["Ca", "3a", 0, 0, 0], ["Mn", "3b", 0, 0, 0.5], ["Mn", "9d", 0.5, 0, 0.5], ["Se", "6c", 0, 0, 0.2323], ["Se", "18h", 0.1627, 0.8373, 0.0988]], "relaxed_in": "r²SCAN", "starting_structure": "a calculated one from the Alexandria database"}, "ground_state": {"method": "r²SCAN", "program": "dft", "energy_above_hull_meV_per_atom": 57}, "notes_on_the_results": {"notes": ["By their coarse meshes of k-points, the list's energies can be several meV off.", "The magnetic order is undecided, since the lowest states are too close to rank with confidence. One of them has a net moment of 4.7 μB per formula unit, and the values are for another.", "This is the lowest state found from ten collinear starts. The list's distances and energies, per Mn, are from rougher runs with fewer k-points, on the structure relaxed from parallel spins. With the two compared states relaxed and with the full k-points, the best other state lies 0.1 meV per Mn higher. The list leaves out further states, from +21 up.", "The Mn ions lie on a symmetry axis and, by a rough count from the net moment, may have their d level partly filled, and no run started from a Jahn–Teller distortion that alternates from ion to ion. So r²SCAN could have missed a gap that needs such a distortion, or an order of the orbitals or charges.", "It is a half-metal, with its gap in the minority spin."]}}